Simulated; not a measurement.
{"formula": "BaAl2Si2O8", "space_group": "P2_1/c", "property": "Seebeck coefficient against doping and temperature", "of": {"carriers": "holes"}, "method": {"name": "Boltzmann equation at a constant relaxation time, on r²SCAN's bands with spin–orbit coupling", "program": "The DFT code and BoltzTraP2 26.3.1", "known_error": "In our only tests with gaps over 1 eV in r²SCAN, on three oxides and TiCoSb, whose gaps reach 2.2 eV, it fell short of all 14 measured coefficients, typically by a third. Our checks add no k-points between the lines that a note describes, so a value can occasionally be off by several times what they show, above all where many bands cross near an edge, as in a supercell."}, "notes": ["Each mass is that of one parabolic band with as many holes and the same conductivity or Seebeck coefficient.", "The values without an axis are for grains of all orientations side by side. In so low a symmetry the axes are the conductivity's principal ones, which are found anew at each doping and temperature.", "While one sign of carrier conducts, the coefficient depends on how the relaxation time changes with energy, and not on its length. The second set of values has scattering in proportion to the density of states, which in doped crystals missed measurements by more, nearly always falling short, and sometimes had the wrong sign.", "Doping only moves the Fermi level in the static crystal's bands, which is crude at 10²¹ per cm³. Phonon drag and polarons are left out, and whether the crystal can be so doped or so heated isn't calculated.", "The remaining notes are on the crystal's structure and ground state.", "The gap in r²SCAN is typically 20 to 30% too narrow, by our tests."], "caution": "Some of these results are doubtful; see the notes after them.", "structure": {"cell": {"a": 8.588, "b": 9.606, "c": 9.078, "beta": 90.17}, "sites": [["Ba", "4e", 0.249, 0.0887, 0.1028], ["Al", "4e", 0.0724, 0.6932, 0.0638], ["Al", "4e", 0.4306, 0.0785, 0.7246], ["Si", "4e", 0.0628, 0.0834, 0.7321], ["Si", "4e", 0.4409, 0.6988, 0.0684], ["O", "4e", 0.0039, 0.5727, 0.1945], ["O", "4e", 0.0456, 0.6364, 0.6315], ["O", "4e", 0.0502, 0.1849, 0.5905], ["O", "4e", 0.2408, 0.0885, 0.794], ["O", "4e", 0.265, 0.6646, 0.0199], ["O", "4e", 0.4404, 0.1846, 0.57], ["O", "4e", 0.4558, 0.6407, 0.6278], ["O", "4e", 0.4993, 0.5903, 0.1962]], "relaxed_in": "r²SCAN", "starting_structure": "a measured one from the Crystallography Open Database"}, "values": {"net_doping_per_cm3": [1e+18, 1e+19, 1e+20, 1e+21], "seebeck_coefficient_microvolt_per_K": {"300 K": [774, 576, 377, 176], "600 K": [834, 635, 437, 239], "900 K": [859, 661, 462, 263]}, "seebeck_coefficient_with_scattering_by_density_of_states_microvolt_per_K": {"300 K": [810, 611, 413, 219], "600 K": [868, 669, 471, 272], "900 K": [881, 683, 484, 283]}, "seebeck_coefficient_by_axis_microvolt_per_K": {"best conducting": {"300 K": [747, 549, 349, 143], "600 K": [875, 677, 480, 287], "900 K": [884, 686, 487, 284]}, "second": {"300 K": [768, 569, 370, 164], "600 K": [803, 604, 404, 195], "900 K": [826, 628, 430, 232]}, "third": {"300 K": [841, 642, 444, 253], "600 K": [805, 606, 408, 207], "900 K": [844, 646, 447, 250]}}, "conductivity_over_relaxation_time_1e18_per_ohm_m_s": {"300 K": [0.00085, 0.0085, 0.084, 0.75], "600 K": [0.00063, 0.0063, 0.062, 0.6], "900 K": [0.00055, 0.0055, 0.055, 0.53]}, "conductivity_over_relaxation_time_by_axis_1e18_per_ohm_m_s": {"best conducting": {"300 K": [0.0012, 0.012, 0.12, 1.0], "600 K": [0.00078, 0.0078, 0.078, 0.8], "900 K": [0.00082, 0.0082, 0.082, 0.83]}, "second": {"300 K": [0.00079, 0.0079, 0.078, 0.7], "600 K": [0.0006, 0.006, 0.06, 0.54], "900 K": [0.00045, 0.0045, 0.044, 0.41]}, "third": {"300 K": [0.00056, 0.0056, 0.056, 0.54], "600 K": [0.00049, 0.0049, 0.049, 0.45], "900 K": [0.00039, 0.0039, 0.038, 0.36]}}, "fermi_level_below_the_valence_band_top_eV": {"300 K": [-0.2, -0.14, -0.08, -0.01], "600 K": [-0.42, -0.31, -0.19, -0.06], "900 K": [-0.66, -0.48, -0.3, -0.12]}, "conductivity_mass_in_electron_masses": {"300 K": [33, 33, 34, 38], "600 K": [45, 45, 45, 47], "900 K": [51, 51, 51, 53]}, "seebeck_mass_in_electron_masses": {"300 K": [8.8, 8.8, 8.7, 7.8], "600 K": [7.0, 7.0, 6.9, 6.7], "900 K": [5.7, 5.7, 5.6, 5.4]}, "highest_power_factor_over_relaxation_time_1e10_W_per_m_K2_s": {"300 K": 2.4, "600 K": 3.4, "900 K": 3.7}, "doping_at_that_power_factor_per_cm3": {"300 K": 8e+20, "600 K": 1e+21, "900 K": 1e+21}, "seebeck_coefficient_at_that_power_factor_microvolt_per_K": {"300 K": 196, "600 K": 239, "900 K": 263}, "gap_of_these_bands_eV": 5.57}, "ground_state": {"method": "r²SCAN", "program": "dft", "energy_above_hull_meV_per_atom": 0, "magnetic_order": "none"}, "notes_on_the_results": {"notes": ["The holes are so heavy that they may hop rather than move in bands, which the calculation assumes.", "The bands have a gap of 5.57 eV, against a gap of 5.57 eV without spin–orbit coupling.", "Within 0.3 eV of their top, the valence bands have maxima at the zone-boundary point k = (0.5, 0.5, 0) (one valley, shared by 2 bands), at the zone-boundary point k = (0.5, 0, 0) (one valley, 0.05 eV lower), at the zone-boundary point k = (0.5, 0, −0.5) (one valley, 0.09 eV lower) and at the zone-boundary point k = (0, 0.5, 0) (one valley, 0.22 eV lower). Here k is in the reciprocal axes of the conventional cell. Valleys with a barrier of under 15 meV between them count as one. Where two bands cross, the interpolation can make the crossing look like a valley.", "The sums count the calculated bands' states within 1.2 eV of the band edges, with BoltzTraP2's limit on the Fermi function's argument (fd._FD_XMAX) set to 60. For the second set, our script finds the mean squared velocity at each energy in bins of 0.005 meV, on up to eight randomly shifted k-meshes.", "BoltzTraP2 interpolated the bands from 338 k-points that symmetry leaves distinct, and misses further points near the edges by about 1 meV. The crystal's lattice planes lie up to 9.6 Å apart, so each k-point near a band edge was put on a line of 12 across the zone, at right angles to those planes. As a check, the sums were repeated with lines of half as many, and with a Fourier series that is smoother from one line to the next, each time with other random shifts. That changes the given tables of Seebeck coefficients and conductivities by 3% or less, with a coefficient's size taken as at least 86 μV/K and at most 500.", "The highest power factor is sought among the dopings of 10¹⁷ to 10²¹ per cm³ that give the coefficient the carriers' own sign, and leave the Fermi level within 0.5 eV of the gap. At 600 and 900 K it is still rising at one of those limits."]}, "run_times": {"this_property": ["r²SCAN+SOC single point with band energies, 3 runs (52 atoms, 16 k-points): from 54 s (bands at 46 k-points) to 5.8 min (bands at 78 k-points) on 16 vCPUs, summing to 8.2 min.", "r²SCAN+SOC single point with band energies, 2 runs (52 atoms, 16 k-points, bands at 116 k-points): 3.3 to 4.0 min each on 16 vCPUs (Intel Xeon).", "BoltzTraP2, band interpolation and Boltzmann transport, 3 runs (52 atoms, 30 bands): from 20 s (247 irreducible k-points) to 33 s (338 irreducible k-points) on 4 vCPUs (AMD EPYC), summing to 77 s.", "BoltzTraP2, band interpolation and search for valleys (52 atoms, 30 bands, 112 irreducible k-points): 1 s on 4 vCPUs (AMD EPYC).", "Together these used 4.2 vCPU-hours."]}}